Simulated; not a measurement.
{"material": "P4₂/mnm RuO₂(110) on R-3m MoB₂(10-14)", "family": "joints between two conductors", "design": {"substrate": "MoB2", "film": "RuO2", "fit": 1}, "method": "One abrupt interface between two stoichiometric slabs in vacuum, at 0 K, with the film strained to the substrate. Indices are on the axes of each space group's standard setting. Each crystal was relaxed beforehand in r²SCAN+rVV10 in VASP. The learned potential PET-MAD ranked its faces and endings, and with D3 chose the arrangement, and but for magnetic metals and some other magnets set the film's thinning and inner displacements and each slab's far face, which DFT holds as they are. r²SCAN+rVV10 in our DFT code (PAW, 480 eV, dipole correction) relaxed up to 6 Å on each side of the interface, and the same atoms of each slab alone, for up to three pairs of endings. The values are those of the pair with the highest work of separation less the cost of its two cuts, which is the potential's less what the bare slabs gain in DFT.", "check_against_measurements": {"summary": "The works were compared with published values for 30 pairs. The 6 pairs of solid elements, whose values rest on estimated surface energies, were 0.27 J/m² off (root mean square), but the 24 of a metal on a carbide, nitride or boride, mostly measured as liquid drops and then raised by 28% (the median by which the solid metals' calculated surface energies exceed their liquids' measured surface tensions), were 1.3 J/m² too high on average, and their differences hardly beat predicting none (1.15 against 1.26 J/m²). The work functions of 41 faces, nearly all of elements, were 0.31 eV off, and 0.11 eV too low on average. Works between other compounds, and the distance, are unchecked. About a fifth of the library was added after this comparison: most of its magnets, ordered alloys and semimetals, every crystal of over 24 atoms, and those with Pr, Nd or a noble gas.", "properties": {"work of separation": {"bar": "missed, with an error in a change of 1.18 J/m², against a bar of 0.45 and 1.44 for predicting no change", "least_change_taken_as_resolved": "1.45 J/m²"}, "contact potential": {"bar": "missed, with an error in a change of 0.41 eV, against a bar of 0.30 and 0.82 for predicting no change", "least_change_taken_as_resolved": "0.45 eV"}}}, "warnings": ["Nothing tests how far the two crystals would react in time, or whether this interface could be grown. Other faces, endings or oxygen contents can give very different values."], "substrate": {"formula": "MoB2", "space_group": "R-3m", "lattice_lengths_A": [3.009, 3.009, 20.905], "face": "(10-14)", "cells_in_the_ending": 1, "outer_planes_before_relaxing": "MoB₂, MoB₂ at 1.0 Å, MoB₂ at 2.4 Å", "on_the_relaxed_bare_face": "each element's outermost atom lies at a depth of 0.0 Å for B and 0.1 Å for Mo", "bare_work_function_eV": 4.84}, "film": {"formula": "RuO2", "space_group": "P4_2/mnm", "lattice_lengths_A": [4.469, 4.469, 3.11], "face": "(110)", "cells_in_the_ending": 1, "outer_planes_before_relaxing": "O, Ru₂O₂ at 1.2 Å, O at 2.5 Å", "on_the_relaxed_bare_face": "each element's outermost atom lies at a depth of 0.0 Å for O and 1.1 Å for Ru", "note": "The lattice lengths are the unstrained crystal's, and the bare levels the strained film's.", "bare_work_function_eV": 5.5}, "fit": "5 cells of RuO₂(110) on 4 of MoB₂(10-14), with [1-10] along [1-210], in 93.7 Å² and 240 atoms; the film is strained by +0.1% and −4.8% in the plane and +0.4% along its normal", "values": {"work_of_separation_J_per_m2": 3.12, "shortest_distance_across_A": 1.38, "contact_potential_eV": 0.65}, "standard_errors": {}, "definitions": {"work_of_separation_J_per_m2": "The energy to part the interface into two relaxed slabs, with the film still strained.", "shortest_distance_across_A": "The shortest distance between an atom of the substrate and one of the film.", "contact_potential_eV": "The film's work function less the substrate's, on the bare faces that join."}, "search": ["the learned potential PET-MAD, with D3's dispersion, relaxed 32 placings, and has a work of separation of 3.07 J/m² for this one", "MoB₂ ends, before relaxing and in one cell of its face, in MoB₂, MoB₂ at 1.0 Å, MoB₂ at 2.4 Å", "RuO₂ ends, before relaxing and in one cell of its face, in O, Ru₂O₂ at 1.2 Å, O at 2.5 Å"], "other_endings": [], "bonding": "shortest distance across 1.38 Å (O–B, the film's atom first); contacts within 1.17 times their covalent radii and 0.7 Å of both atoms' shortest: O–B 4.3 per nm² at 1.38–1.43 Å, O–Mo 5.3 per nm² at 2.05–2.15 Å, Ru–B 4.3 per nm² at 2.23–2.41 Å, Ru–Mo 5.3 per nm² at 2.70–3.37 Å", "structure": {"cell_A": [[6.019, 0.0, 0.0], [0.0, 15.574, 0.0], [0.0, 0.0, 38.4]], "symbols": "B Mo B B Mo B B Mo B B Mo B B Mo B B Mo B B Mo B B Mo B B Mo B B Mo B B Mo B B Mo B B Mo B B Mo B B Mo B B Mo B B Mo B B Mo B B Mo B B Mo B B Mo B B Mo B B Mo B B Mo B B Mo B B Mo B B Mo B B Mo B B Mo B B Mo B B Mo B B Mo B B Mo B B Mo B B Mo B B Mo B B Mo B B Mo B B Mo B B Mo B O Ru Ru O O O O Ru Ru O O O O Ru Ru O O O O Ru Ru O O O O Ru Ru O O O O Ru Ru O O O O Ru Ru O O O O Ru Ru O O O O Ru Ru O O O O Ru Ru O O O O Ru Ru O O O O Ru Ru O O O O Ru Ru O O O O Ru Ru O O O O Ru Ru O O O O Ru Ru O O O O Ru Ru O O O O Ru Ru O O O O Ru Ru O O O O Ru Ru O O O", "substrate_atoms": 120, "positions_from_the_learned_potential_A": [[6.02, 6.72, 7.72], [1.5, 0.64, 7.64], [6.02, 2.35, 7.55], [1.5, 2.85, 8.12], [3.01, 4.54, 8.5], [1.5, 6.29, 8.36], [1.5, 7.71, 9.78], [0.0, 1.7, 9.83], [1.5, 3.51, 9.86], [3.01, 3.86, 10.67], [1.5, 5.7, 10.76], [3.01, 7.49, 10.83], [0.0, 1.07, 12.09], [1.5, 2.88, 12.15], [0.0, 4.71, 12.21], [1.5, 5.06, 12.99], [3.01, 6.88, 13.07], [1.5, 0.89, 13.14], [1.5, 2.25, 14.39], [6.01, 4.06, 14.45], [1.5, 5.91, 14.5], [3.0, 6.24, 15.32], [1.51, 0.29, 15.38], [3.02, 2.05, 15.45], [6.0, 3.4, 16.66], [1.51, 5.16, 16.67], [6.01, 6.98, 16.91], [1.51, 7.2, 17.72], [3.1, 1.46, 17.69], [1.5, 3.22, 17.64], [6.02, 14.5, 7.72], [1.5, 8.42, 7.64], [6.02, 10.13, 7.55], [1.5, 10.64, 8.12], [3.01, 12.33, 8.5], [1.5, 14.07, 8.36], [1.5, 15.5, 9.78], [0.0, 9.49, 9.83], [1.5, 11.29, 9.86], [3.01, 11.65, 10.67], [1.5, 13.48, 10.76], [3.01, 15.28, 10.83], [0.0, 8.86, 12.09], [1.5, 10.67, 12.15], [0.0, 12.5, 12.21], [1.51, 12.84, 13.02], [3.01, 14.66, 13.1], [1.5, 8.68, 13.16], [1.5, 10.03, 14.42], [6.02, 11.85, 14.51], [1.51, 13.67, 14.58], [3.0, 14.02, 15.4], [1.51, 8.05, 15.39], [3.01, 9.83, 15.47], [5.97, 11.17, 16.77], [1.51, 13.02, 16.93], [5.99, 14.83, 16.97], [1.51, 15.31, 17.56], [3.14, 9.13, 17.75], [1.5, 10.81, 17.51], [3.01, 6.72, 7.72], [4.51, 0.64, 7.64], [3.01, 2.35, 7.55], [4.51, 2.85, 8.12], [0.0, 4.54, 8.5], [4.51, 6.29, 8.36], [4.51, 7.71, 9.78], [3.01, 1.7, 9.83], [4.51, 3.51, 9.86], [6.02, 3.86, 10.67], [4.51, 5.7, 10.76], [6.02, 7.49, 10.83], [3.01, 1.07, 12.09], [4.51, 2.88, 12.15], [3.01, 4.71, 12.21], [4.51, 5.06, 13.0], [6.02, 6.88, 13.07], [4.51, 0.89, 13.14], [4.51, 2.25, 14.38], [3.02, 4.06, 14.45], [4.51, 5.9, 14.53], [0.01, 6.24, 15.32], [4.51, 0.28, 15.41], [6.0, 2.05, 15.45], [3.03, 3.4, 16.66], [4.51, 5.19, 16.73], [3.02, 6.98, 16.91], [4.51, 7.29, 17.65], [5.93, 1.46, 17.69], [4.51, 3.27, 17.66], [3.01, 14.5, 7.72], [4.51, 8.42, 7.64], [3.01, 10.13, 7.55], [4.51, 10.64, 8.12], [0.0, 12.33, 8.5], [4.51, 14.07, 8.36], [4.51, 15.5, 9.78], [3.01, 9.49, 9.83], [4.51, 11.29, 9.86], [6.02, 11.65, 10.67], [4.51, 13.48, 10.76], [6.02, 15.28, 10.83], [3.01, 8.86, 12.09], [4.51, 10.67, 12.15], [3.01, 12.5, 12.21], [4.51, 12.84, 13.03], [0.0, 14.66, 13.1], [4.51, 8.69, 13.14], [4.51, 10.03, 14.41], [3.01, 11.85, 14.51], [4.51, 13.67, 14.59], [0.01, 14.02, 15.4], [4.51, 8.04, 15.4], [6.01, 9.83, 15.47], [3.05, 11.17, 16.77], [4.52, 13.0, 16.79], [3.04, 14.82, 16.97], [4.52, 15.17, 17.79], [5.89, 9.13, 17.75], [4.51, 10.93, 17.74], [4.51, 3.85, 30.85], [1.5, 3.85, 29.55], [4.51, 5.41, 29.74], [0.36, 5.4, 29.69], [2.64, 5.4, 29.69], [4.51, 3.85, 28.44], [1.5, 3.85, 27.67], [4.51, 3.85, 26.5], [1.5, 5.41, 26.46], [3.36, 5.41, 26.48], [5.66, 5.41, 26.48], [1.5, 3.85, 25.24], [4.52, 3.85, 24.54], [1.5, 3.84, 23.31], [4.51, 5.4, 23.25], [0.35, 5.4, 23.29], [2.65, 5.4, 23.29], [4.51, 3.81, 21.99], [1.51, 3.8, 21.36], [4.51, 3.9, 19.76], [1.5, 5.41, 20.24], [3.36, 5.4, 20.07], [5.66, 5.41, 20.07], [1.5, 4.21, 18.64], [4.51, 6.96, 30.85], [1.5, 6.96, 29.55], [4.51, 8.52, 29.74], [0.36, 8.52, 29.69], [2.64, 8.52, 29.69], [4.51, 6.96, 28.44], [1.5, 6.97, 27.67], [4.51, 6.97, 26.5], [1.5, 8.52, 26.46], [3.36, 8.52, 26.48], [5.66, 8.52, 26.48], [1.5, 6.97, 25.24], [4.52, 6.97, 24.54], [1.5, 6.97, 23.34], [4.51, 8.53, 23.27], [0.35, 8.53, 23.32], [2.65, 8.53, 23.32], [4.51, 6.99, 22.02], [1.51, 6.98, 21.44], [4.51, 6.93, 20.04], [1.5, 8.54, 20.29], [3.36, 8.55, 19.85], [5.67, 8.55, 19.86], [1.51, 7.0, 19.08], [4.51, 10.08, 30.85], [1.5, 10.07, 29.55], [4.51, 11.64, 29.74], [0.36, 11.63, 29.69], [2.64, 11.63, 29.69], [4.51, 10.08, 28.44], [1.5, 10.08, 27.67], [4.51, 10.08, 26.5], [1.5, 11.64, 26.46], [3.36, 11.64, 26.48], [5.66, 11.64, 26.48], [1.5, 10.08, 25.24], [4.52, 10.08, 24.54], [1.5, 10.08, 23.34], [4.51, 11.62, 23.29], [0.35, 11.64, 23.34], [2.65, 11.64, 23.34], [4.51, 10.07, 22.01], [1.51, 10.1, 21.44], [4.51, 10.16, 19.87], [1.5, 11.67, 20.26], [3.35, 11.67, 20.14], [5.68, 11.67, 20.14], [1.5, 10.21, 18.81], [4.51, 13.19, 30.85], [1.5, 13.19, 29.55], [4.51, 14.75, 29.74], [0.36, 14.75, 29.69], [2.64, 14.75, 29.69], [4.51, 13.19, 28.44], [1.5, 13.19, 27.67], [4.51, 13.2, 26.5], [1.5, 14.75, 26.46], [3.36, 14.75, 26.48], [5.66, 14.75, 26.48], [1.5, 13.2, 25.24], [4.52, 13.19, 24.54], [1.5, 13.2, 23.36], [4.51, 14.77, 23.28], [0.35, 14.76, 23.3], [2.65, 14.76, 23.3], [4.51, 13.18, 22.09], [1.5, 13.17, 21.47], [4.51, 13.18, 20.16], [1.5, 14.67, 20.26], [3.35, 14.69, 20.18], [5.68, 14.69, 20.18], [1.5, 13.13, 18.93], [4.51, 0.73, 30.85], [1.5, 0.73, 29.55], [4.51, 2.29, 29.74], [0.36, 2.29, 29.69], [2.64, 2.29, 29.69], [4.51, 0.73, 28.44], [1.5, 0.74, 27.67], [4.51, 0.74, 26.5], [1.5, 2.29, 26.46], [3.36, 2.29, 26.48], [5.66, 2.29, 26.48], [1.5, 0.74, 25.24], [4.52, 0.74, 24.54], [1.5, 0.75, 23.3], [4.51, 2.3, 23.24], [0.35, 2.29, 23.3], [2.66, 2.29, 23.3], [4.51, 0.77, 21.98], [1.51, 0.78, 21.35], [4.51, 0.62, 19.88], [1.51, 2.32, 20.16], [3.35, 2.24, 19.69], [5.67, 2.24, 19.69], [1.5, 0.48, 18.79]], "relaxed_positions_A": [[6.02, 6.72, 7.72], [1.5, 0.64, 7.64], [6.02, 2.35, 7.55], [1.5, 2.85, 8.12], [3.01, 4.54, 8.5], [1.5, 6.29, 8.36], [1.5, 7.71, 9.78], [0.0, 1.7, 9.83], [1.5, 3.51, 9.86], [3.01, 3.86, 10.67], [1.5, 5.7, 10.76], [3.01, 7.49, 10.83], [0.0, 1.07, 12.09], [1.5, 2.88, 12.15], [0.0, 4.71, 12.21], [1.5, 5.07, 12.99], [3.01, 6.9, 13.08], [1.5, 0.9, 13.15], [1.5, 2.25, 14.4], [6.02, 4.06, 14.46], [1.5, 5.9, 14.51], [3.0, 6.23, 15.34], [1.5, 0.27, 15.38], [3.02, 2.05, 15.45], [6.0, 3.39, 16.68], [1.5, 5.18, 16.68], [6.02, 6.97, 16.96], [1.5, 7.19, 17.78], [3.07, 1.45, 17.7], [1.5, 3.21, 17.64], [6.02, 14.5, 7.72], [1.5, 8.42, 7.64], [6.02, 10.13, 7.55], [1.5, 10.64, 8.12], [3.01, 12.33, 8.5], [1.5, 14.07, 8.36], [1.5, 15.5, 9.78], [0.0, 9.49, 9.83], [1.5, 11.29, 9.86], [3.01, 11.65, 10.67], [1.5, 13.48, 10.76], [3.01, 15.28, 10.83], [0.0, 8.86, 12.09], [1.5, 10.67, 12.15], [0.0, 12.5, 12.21], [1.5, 12.84, 13.03], [3.01, 14.67, 13.1], [1.5, 8.69, 13.17], [1.5, 10.03, 14.44], [6.03, 11.84, 14.51], [1.5, 13.66, 14.59], [3.0, 14.01, 15.4], [1.5, 8.05, 15.4], [3.02, 9.84, 15.46], [5.97, 11.17, 16.78], [1.5, 13.01, 16.94], [5.98, 14.81, 16.97], [1.5, 15.24, 17.61], [3.13, 9.14, 17.78], [1.5, 10.81, 17.52], [3.01, 6.72, 7.72], [4.51, 0.64, 7.64], [3.01, 2.35, 7.55], [4.51, 2.85, 8.12], [0.0, 4.54, 8.5], [4.51, 6.29, 8.36], [4.51, 7.71, 9.78], [3.01, 1.7, 9.83], [4.51, 3.51, 9.86], [6.02, 3.86, 10.67], [4.51, 5.7, 10.76], [6.02, 7.49, 10.83], [3.01, 1.07, 12.09], [4.51, 2.88, 12.15], [3.01, 4.71, 12.21], [4.51, 5.07, 13.0], [6.02, 6.9, 13.08], [4.51, 0.89, 13.16], [4.51, 2.24, 14.4], [3.01, 4.06, 14.46], [4.51, 5.88, 14.54], [0.01, 6.23, 15.34], [4.51, 0.27, 15.41], [6.01, 2.05, 15.45], [3.03, 3.39, 16.68], [4.51, 5.2, 16.73], [3.01, 6.97, 16.96], [4.51, 7.33, 17.67], [5.96, 1.45, 17.7], [4.51, 3.26, 17.64], [3.01, 14.5, 7.72], [4.51, 8.42, 7.64], [3.01, 10.13, 7.55], [4.51, 10.64, 8.12], [0.0, 12.33, 8.5], [4.51, 14.07, 8.36], [4.51, 15.5, 9.78], [3.01, 9.49, 9.83], [4.51, 11.29, 9.86], [6.02, 11.65, 10.67], [4.51, 13.48, 10.76], [6.02, 15.28, 10.83], [3.01, 8.86, 12.09], [4.51, 10.67, 12.15], [3.01, 12.5, 12.21], [4.51, 12.85, 13.02], [0.0, 14.67, 13.1], [4.51, 8.69, 13.14], [4.51, 10.01, 14.42], [3.0, 11.84, 14.51], [4.51, 13.66, 14.59], [0.01, 14.01, 15.4], [4.51, 8.05, 15.42], [6.01, 9.84, 15.46], [3.06, 11.17, 16.78], [4.51, 13.02, 16.8], [3.05, 14.81, 16.97], [4.51, 15.15, 17.86], [5.9, 9.14, 17.78], [4.51, 10.92, 17.78], [4.5, 3.81, 30.91], [1.5, 3.8, 29.61], [4.51, 5.36, 29.8], [0.36, 5.36, 29.75], [2.63, 5.36, 29.75], [4.51, 3.81, 28.5], [1.5, 3.81, 27.73], [4.51, 3.81, 26.56], [1.5, 5.37, 26.52], [3.36, 5.37, 26.54], [5.65, 5.37, 26.54], [1.5, 3.81, 25.3], [4.51, 3.81, 24.6], [1.5, 3.8, 23.42], [4.51, 5.35, 23.29], [0.35, 5.36, 23.38], [2.66, 5.36, 23.38], [4.51, 3.75, 22.0], [1.51, 3.8, 21.48], [4.51, 3.85, 19.83], [1.5, 5.36, 20.28], [3.36, 5.37, 20.12], [5.67, 5.36, 20.12], [1.5, 4.13, 18.68], [4.5, 6.92, 30.91], [1.5, 6.92, 29.61], [4.51, 8.48, 29.8], [0.36, 8.47, 29.75], [2.63, 8.48, 29.75], [4.51, 6.92, 28.5], [1.5, 6.92, 27.73], [4.51, 6.92, 26.56], [1.5, 8.48, 26.52], [3.36, 8.48, 26.54], [5.65, 8.48, 26.54], [1.5, 6.92, 25.3], [4.51, 6.92, 24.6], [1.5, 6.92, 23.43], [4.51, 8.49, 23.28], [0.35, 8.48, 23.38], [2.66, 8.48, 23.38], [4.51, 6.96, 22.04], [1.51, 6.9, 21.51], [4.51, 6.89, 20.04], [1.5, 8.45, 20.42], [3.32, 8.54, 19.83], [5.71, 8.54, 19.84], [1.5, 6.94, 19.13], [4.5, 10.04, 30.91], [1.5, 10.03, 29.61], [4.51, 11.59, 29.8], [0.36, 11.59, 29.75], [2.63, 11.59, 29.75], [4.51, 10.04, 28.5], [1.5, 10.04, 27.73], [4.51, 10.04, 26.56], [1.5, 11.59, 26.52], [3.36, 11.6, 26.54], [5.65, 11.6, 26.54], [1.5, 10.04, 25.3], [4.51, 10.04, 24.6], [1.5, 10.04, 23.43], [4.51, 11.58, 23.32], [0.35, 11.6, 23.4], [2.66, 11.6, 23.4], [4.51, 10.03, 22.03], [1.51, 10.04, 21.52], [4.51, 10.12, 19.88], [1.5, 11.61, 20.32], [3.33, 11.64, 20.18], [5.69, 11.64, 20.18], [1.5, 10.2, 18.8], [4.5, 13.15, 30.91], [1.5, 13.15, 29.61], [4.51, 14.71, 29.8], [0.36, 14.7, 29.75], [2.63, 14.71, 29.75], [4.51, 13.15, 28.5], [1.5, 13.15, 27.73], [4.51, 13.15, 26.56], [1.5, 14.71, 26.52], [3.36, 14.71, 26.54], [5.65, 14.71, 26.54], [1.5, 13.15, 25.3], [4.51, 13.15, 24.6], [1.5, 13.16, 23.41], [4.51, 14.73, 23.31], [0.35, 14.71, 23.38], [2.66, 14.71, 23.38], [4.51, 13.15, 22.12], [1.5, 13.14, 21.52], [4.51, 13.14, 20.16], [1.5, 14.66, 20.31], [3.34, 14.65, 20.18], [5.69, 14.65, 20.19], [1.5, 13.09, 18.99], [4.5, 0.69, 30.91], [1.5, 0.69, 29.61], [4.51, 2.25, 29.8], [0.36, 2.25, 29.75], [2.63, 2.25, 29.75], [4.51, 0.69, 28.5], [1.5, 0.69, 27.73], [4.51, 0.69, 26.56], [1.5, 2.25, 26.52], [3.36, 2.25, 26.54], [5.65, 2.25, 26.54], [1.5, 0.69, 25.3], [4.51, 0.69, 24.6], [1.5, 0.7, 23.4], [4.51, 2.25, 23.26], [0.34, 2.25, 23.37], [2.66, 2.25, 23.37], [4.51, 0.71, 22.0], [1.51, 0.72, 21.45], [4.51, 0.6, 19.84], [1.5, 2.33, 20.35], [3.29, 2.18, 19.68], [5.74, 2.18, 19.68], [1.5, 0.46, 18.79]], "largest_force_eV_per_A": 0.069}, "run_times": ["structure search with the learned potential PET-MAD and D3 (240 atoms): 562 s on 16 vCPUs (AMD EPYC).", "r²SCAN+rVV10 relaxation of a slab in our DFT code, 3 runs (120 to 240 atoms): 98 to 1,678 s each on 16 vCPUs (AMD EPYC, Intel Xeon).", "r²SCAN+rVV10 single point of a slab in our DFT code, 3 runs (120 to 240 atoms): 85 to 512 s each on 16 vCPUs (AMD EPYC, Intel Xeon)."]}